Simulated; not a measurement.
{"formula": "Y4Mg5Co2", "space_group": "P2/m", "property": "orbital make-up of the electronic states", "method": {"name": "r²SCAN, with Löwdin's projections of the states", "program": "our DFT code", "known_error": "In our tests on 61 crystals, our DFT code and VASP agreed within 0.05 eV on a centre and 1 point on a share nine times in ten, but another choice of orbitals often changes a share by 10 to 60% of itself, and typically moves a centre by 0.1 eV, or by 0.3 for an early metal's d and 0.7 for a metal's p."}, "notes": ["Our DFT code projects the states on free atoms' orbitals, made orthogonal by Löwdin's method, and our own script averages over energy, so counts and shares are approximate.", "A shell's centre is the mean energy of the middle 80% of its filled states, over all its element's atoms, and its marks are the means around their 10% and 90% points. Its count includes its share of the bonds, so a formally empty shell has one too.", "Energies are from the Fermi level, and states are counted down to −12 eV, or −17 for Y 4d. A shell may have gaps between its marks, so its centre is a mean and needn't be a level. Weight in a distant band can pull a mark far out, and the centre too.", "Densities of states are of both spins, and are converged to about 5%, except beside narrow peaks and in dips. Those at the Fermi level are averaged over about 0.1 eV, so beside a steep edge they take in its tail.", "The rest of the states lies in shells that aren't named, such as most elements' outer s, or in no orbital, as between the atoms. Most metals' empty p shells aren't projected on, so their neighbours' counts and shares take in part of that weight.", "The d shell of Y is wide enough to take in part of the neighbours' states, so its weight in the filled states and at the Fermi level can be too high.", "The remaining notes are on the crystal's structure and ground state.", "r²SCAN puts the magnetic metals Cr, Fe and Co too low in energy beside many of their compounds, so one that has been made can seem unstable, most of all where that element is among its competing phases.", "r²SCAN can give a metal moments that are too large, or that the real one lacks, and can choose the wrong order."], "structure": {"cell": {"a": 7.912, "b": 3.583, "c": 9.625, "beta": 95.11}, "sites": [["Y", "2m", 0.2879, 0, 0.5579], ["Y", "2m", 0.3337, 0, 0.1679], ["Mg", "1b", 0, 0.5, 0], ["Mg", "2n", 0.0474, 0.5, 0.3258], ["Mg", "2n", 0.3241, 0.5, 0.8586], ["Co", "2n", 0.4385, 0.5, 0.3771]], "relaxed_in": "r²SCAN", "starting_structure": "a calculated one from the Alexandria database"}, "values": {"filled_shells": {"Y 4d": {"electrons_per_atom": 2.5, "centre_eV": -1.51, "lower_mark_eV": -3.2, "upper_mark_eV": -0.3}, "Co 3d": {"electrons_per_atom": 7.9, "centre_eV": -1.95, "lower_mark_eV": -3.1, "upper_mark_eV": -0.9}}, "states_at_the_fermi_level_per_eV_per_atom": 0.7, "mean_states_per_eV_per_atom_in_ranges_from_the_fermi_level": {"−1.5 to 0 eV": 0.83, "−0.3 to 0 eV": 0.69, "0 to 0.3 eV": 0.73, "0 to 1.5 eV": 0.73}, "shares_at_the_fermi_level_percent": {"Y 4d": 54, "Co 3d": 9, "the rest": 37}, "states_at_the_fermi_level_per_eV_per_atom_of_its_element": {"Y 4d": 1.02, "Co 3d": 0.34}}, "ground_state": {"method": "r²SCAN", "program": "our DFT code", "energy_above_hull_meV_per_atom": 66, "magnetic_order": "antiferromagnetic"}, "notes_on_the_results": {"notes": ["Within 1.5 eV of the Fermi level the density of states, per eV and atom and averaged over about 0.1 eV, is highest (1.07) at the lower end of that range. Within 1.5 eV of the Fermi level it is lowest (0.61) at +1.35 eV."]}, "run_times": {"this_property": ["Our DFT code, r²SCAN single point with density of states (22 atoms, 120 k-points, 630-point k-mesh for the density of states, spin-polarised): 3.5 min on 16 vCPUs (AMD EPYC)."]}}